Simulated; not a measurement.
{"film": "organosilicate glass (SiCOH) with CH₂ as a quarter of its bridges", "guest": "W", "method": "Plane-wave PAW DFT in our DFT code, at Γ, in fixed periodic cells with one added atom of the guest. Many starts were proposed by a learned potential, and r²SCAN found every structure here, with a cutoff of 330 eV, coarse grids and a held total spin. Energies are single points at those structures, with a free spin and the program's search for lower electronic states, in r²SCAN, r²SCAN+rVV10 and PBEsol at 570 eV, and in HSE06 and DD-PBE0 at 510 eV. (The cutoffs are smooth, and the program's warnings quote their upper ends, 10% higher.) Another method may prefer another site, spin or path than r²SCAN's. DD-PBE0 is PBE0 with 1/ε∞ of exact exchange, here 0.44. A full shell with a wide gap was tested for a magnetic state only in r²SCAN. There is no spin–orbit coupling, and no thermal or zero-point term. A cell's highest filled and lowest empty Kohn–Sham levels are given where they lie at the guest, shifted for its images, which can put them outside the gap.", "cells": "The film is modelled by 5 periodic cells, with no surface, which were chosen from 12 for a low energy and a wide gap. Each was built from chosen groups, with no dangling bond, by Wooten, Winer and Weaire's bond switching on our own rough springs, at a chosen 1.75 g/cm³, so its chemistry is assumed, and a deposited film has more defects. The learned potential PET-MAD-S 1.6 then relaxed each, with or without a brief anneal, and kept whichever of 50 or more local disturbances lowered it, and r²SCAN+rVV10 relaxed it to zero stress. This record uses 3 of them.", "check_against_measurements": "We found no measured energy of solution or charge level to check these against. Ten ions' bonds in silica, two silicate glasses and As₂Se₃ were a mean of 3.7% from those in X-ray absorption, and mostly too long, which missed our mark of 3%. The measured ions have compensating charges nearby, which these lack, and six are in a glass of another composition.", "known_errors": "Cells scatter by a median 0.14 eV, and in 10 trials another seed's first search moved the stablest energy by a mean of 0.15 eV (each about 6% of a typical one), and at worst by 0.65 eV. In cells four times as large, 9 energies at charge +1 moved by a mean of 0.02 eV (about 1%), 16 at +2 by 0.10 eV (2%), and 10 at higher charges by 0.25 eV (5%), and at worst by 0.53 eV. About a tenth of charged sites have a potential that is centred away from the guest, and can be further off. VASP's r²SCAN, at the same structures, differed from 21 energies of solution by a mean of 0.04 eV (1.5%). A search twice as hard found a site over 0.1 eV lower for 16 of 81 charges, and ended that much higher for 3. Real films have rarer and deeper sites, and other defects, than a few small cells do, and their density may differ.", "film_alone": {"atoms_in_a_cell": {"Si": 32, "C": 16, "O": 48, "H": 32}, "density_g_per_cm3": 1.85, "r²SCAN_permittivity_at_Γ_as_a_median_of_three_cells": {"static": 3.51, "optical": 2.25}, "gap_at_Γ_eV": {"r²SCAN": 5.6, "r²SCAN+rVV10": 5.43, "PBEsol": 5.04, "HSE06": 6.34, "DD-PBE0": 8.67}}, "definitions": "An energy of solution is that of moving one atom from its own crystal (bcc W, relaxed in each semilocal method on a dense mesh), or from the vacuum, to the lowest site found in a cell. Any electrons go to or from the middle of that method's gap. A real contact sets another Fermi level, and each eV higher adds the charge × 1 eV, so a negative energy needn't mean that the metal dissolves. A charge is the whole cell's, and needn't be the guest's oxidation state. Its images are corrected by Kumagai and Oba's scheme. Charges from 0 to +3 were tried. A learned potential relaxed over 100 starts in a cell, in its voids and its bonds, and at each charge r²SCAN relaxed the lowest few and some others. The guest replaces no atom, so a slow reaction with the film could end lower. A charge has values only if r²SCAN leaves no loose electron, hole or spin in the film in at least half of the cells, though the film's own bonds may take up or give a pair of electrons. A level under 0 or over the gap lies in a band. Two of the film's atoms count as bonded up to 0.33 Å over their covalent radii's sum, unless both are Si, Ge, B or P and they share two or more N, O or C neighbours. A bond is listed as broken or made only if their distance also changes by over 0.5 Å, and a metal's contacts with metals, Si or Ge aren't listed.", "stablest_charge_at_mid-gap": {"r²SCAN": "0", "r²SCAN+rVV10": "0", "PBEsol": "0", "HSE06": "0", "DD-PBE0": "0"}, "its_mean_energy_of_solution_eV": {"from_its_crystal": {"r²SCAN": 4.8, "r²SCAN+rVV10": 4.84, "PBEsol": 5.3}, "from_the_free_atom": {"r²SCAN": -3.13, "r²SCAN+rVV10": -3.51, "PBEsol": -3.84, "HSE06": -2.57, "DD-PBE0": -2.19}}, "references'_moments_μB": {"the_free_atom": 6.0}, "mean_charge_levels_over_the_valence_edge_eV": {"r²SCAN": {"+3/+2": -0.58, "+2/+1": 0.74, "+1/0": 1.91}, "r²SCAN+rVV10": {"+3/+2": -0.54, "+2/+1": 0.75, "+1/0": 1.94}, "PBEsol": {"+3/+2": -0.62, "+2/+1": 0.51, "+1/0": 1.78}, "HSE06": {"+3/+2": 0.06, "+2/+1": 1.49, "+1/0": 2.58}, "DD-PBE0": {"+3/+2": 1.42, "+2/+1": 2.97, "+1/0": 4.01}}, "methods_agree_on": {"the_stablest_charge": true, "the_sign_from_its_crystal": true, "the_sign_from_the_free_atom": true}, "by_charge": {"0": {"mean_from_its_crystal_eV": {"r²SCAN": 4.8, "r²SCAN+rVV10": 4.84, "PBEsol": 5.3}, "mean_from_the_free_atom_eV": {"r²SCAN": -3.13, "r²SCAN+rVV10": -3.51, "PBEsol": -3.84, "HSE06": -2.57, "DD-PBE0": -2.19}, "r²SCAN_lowest_sites": {"cell 1": {"from_its_crystal_eV": 4.51, "film's_bonds_changed": {"broken": {"C–H": 5}, "made": {"C–H": 2}}, "neighbours_Å": "H 1.67, H 1.67, H 1.69, C 1.87, C 2.14, O 2.69", "guest's_Bader_charge_e": 1.8, "cell's_moment_μB": 0, "highest_filled_level": {"over_the_film's_valence_edge_eV": 0.51, "share_on_the_guest": 0.21}, "lowest_empty_level": {"over_the_film's_valence_edge_eV": 4.32, "share_on_the_guest": 0.4}, "atoms_within_3.6_Å_of_the_guest_xyz": "H -0.53 -1.58 0.04; H -1.04 -0.50 1.21; H -0.69 1.23 0.93; C 1.64 -0.52 0.74; C -0.71 -0.19 -2.02; H -1.77 -0.23 -1.71; O 0.14 2.33 -1.35; Si -0.33 1.48 -2.69; Si 1.98 -0.24 2.56; Si 2.94 -1.46 -0.17; H -2.81 1.33 1.11; O 0.94 0.81 3.24"}, "cell 2": {"from_its_crystal_eV": 4.9, "film's_bonds_changed": {"broken": {"C–H": 2}}, "neighbours_Å": "H 1.68, H 1.70, C 2.09, C 2.17, H 2.47, O 2.49", "guest's_Bader_charge_e": 1.63, "cell's_moment_μB": 2.0, "guest's_Hirshfeld_moment_μB": 1.66, "highest_filled_level": {"over_the_film's_valence_edge_eV": 2.34, "share_on_the_guest": 0.58}, "lowest_empty_level": {"over_the_film's_valence_edge_eV": 4.42, "share_on_the_guest": 0.54}, "atoms_within_3.6_Å_of_the_guest_xyz": "H 0.85 0.70 -1.26; H 0.86 0.26 1.44; C -1.40 1.55 -0.05; C -0.49 -2.11 -0.05; H -0.65 2.36 0.01; H -0.75 -0.58 -2.28; O 2.03 -1.36 -0.46; H -0.43 -2.35 1.03; Si 1.05 -2.64 -0.83; Si -2.02 1.60 -1.81; C -1.32 0.17 -2.86; O -2.34 0.29 2.24; Si -2.53 1.70 1.39; Si -2.03 -2.89 -0.69"}, "cell 3": {"from_its_crystal_eV": 4.98, "film's_bonds_changed": {"broken": {"C–H": 2}}, "neighbours_Å": "H 1.68, H 1.71, C 2.12, C 2.15, O 2.45", "guest's_Bader_charge_e": 1.65, "cell's_moment_μB": 2.0, "guest's_Hirshfeld_moment_μB": 1.7, "highest_filled_level": {"over_the_film's_valence_edge_eV": 2.44, "share_on_the_guest": 0.57}, "lowest_empty_level": {"over_the_film's_valence_edge_eV": 4.28, "share_on_the_guest": 0.46}, "atoms_within_3.6_Å_of_the_guest_xyz": "H 1.57 0.25 -0.55; H -0.87 1.43 -0.34; C 0.05 0.26 2.10; C -0.73 -1.46 -1.39; O 0.89 -2.20 0.61; H -0.13 1.36 2.06; H -0.45 -0.89 -2.29; Si 0.43 -2.76 -0.88; Si 1.79 0.19 2.83; Si -1.38 -0.37 3.05; O 1.09 1.39 -3.11; O 2.55 1.46 2.08"}}}, "+1": {"mean_from_its_crystal_eV": {"r²SCAN": 5.68, "r²SCAN+rVV10": 5.62, "PBEsol": 6.04}, "mean_from_the_free_atom_eV": {"r²SCAN": -2.25, "r²SCAN+rVV10": -2.74, "PBEsol": -3.11, "HSE06": -1.98, "DD-PBE0": -1.87}, "r²SCAN_lowest_sites": {"cell 1": {"from_its_crystal_eV": 5.68, "charge_correction_in_that_eV": 0.41, "film's_bonds_changed": {"broken": {"C–H": 2}}, "neighbours_Å": "H 1.69, H 1.70, C 1.83, O 2.23, O 2.24, O 2.36", "guest's_Bader_charge_e": 1.92, "cell's_moment_μB": 1.0, "guest's_Hirshfeld_moment_μB": 0.89, "highest_filled_level": {"over_the_film's_valence_edge_eV": 0.53, "share_on_the_guest": 0.59}, "lowest_empty_level": {"over_the_film's_valence_edge_eV": 2.47, "share_on_the_guest": 0.53}, "atoms_within_3.6_Å_of_the_guest_xyz": "H 1.48 -0.75 -0.35; H -1.27 -0.91 -0.66; C 0.27 1.18 -1.37; O 0.90 0.73 1.91; O -1.52 1.00 1.32; O 0.03 -1.95 1.33; Si 1.26 2.56 -0.60; Si -0.57 1.00 2.70; H 0.53 -2.43 -1.60; O 0.39 3.17 0.65; Si -0.46 1.13 -3.04; Si 1.11 -3.08 0.66; Si 2.50 1.30 1.90; C 2.82 1.96 0.20; O -0.91 -0.43 3.35; Si -0.56 -1.96 2.88; H 3.34 1.23 -0.41"}, "cell 2": {"from_its_crystal_eV": 5.65, "charge_correction_in_that_eV": 0.43, "film's_bonds_changed": {"broken": {"C–H": 2}}, "neighbours_Å": "H 1.66, H 1.67, C 2.06, O 2.11, C 2.13", "guest's_Bader_charge_e": 1.87, "cell's_moment_μB": 1.0, "guest's_Hirshfeld_moment_μB": 0.88, "highest_filled_level": {"over_the_film's_valence_edge_eV": 0.16, "share_on_the_guest": 0.61}, "lowest_empty_level": {"over_the_film's_valence_edge_eV": 2.36, "share_on_the_guest": 0.6}, "atoms_within_3.6_Å_of_the_guest_xyz": "H 1.31 0.92 -0.41; H 1.10 0.06 1.25; C -0.15 -1.93 -0.70; O -1.46 0.60 1.40; C -0.86 1.80 -0.76; H -0.04 -2.30 0.36; H -0.06 2.54 -0.83; H 0.26 0.09 -2.82; O 2.41 -1.10 -1.14; Si -2.00 2.09 0.63; Si 1.46 -2.38 -1.50; Si -1.45 0.30 3.07; Si -1.52 1.78 -2.52; O 0.10 0.22 3.46; Si -1.68 -2.75 -1.40; C -0.58 0.43 -3.45; O -2.82 -1.57 -1.41"}, "cell 3": {"from_its_crystal_eV": 5.71, "charge_correction_in_that_eV": 0.41, "film's_bonds_changed": {"broken": {"C–H": 1}}, "neighbours_Å": "H 1.71, C 2.14, O 2.15, O 2.17, O 2.43", "guest's_Bader_charge_e": 1.53, "cell's_moment_μB": 3.0, "guest's_Hirshfeld_moment_μB": 2.47, "highest_filled_level": {"over_the_film's_valence_edge_eV": 0.96, "share_on_the_guest": 0.67}, "lowest_empty_level": {"over_the_film's_valence_edge_eV": 3.52, "share_on_the_guest": 0.63}, "atoms_within_3.6_Å_of_the_guest_xyz": "H 0.80 -1.37 -0.64; C 1.61 1.28 0.60; O -1.00 0.47 -1.84; O 0.48 -0.53 2.05; O -0.94 1.97 1.07; H 2.43 1.43 -0.11; Si 2.04 0.16 1.99; H -2.87 -0.26 0.66; Si 0.55 2.76 0.91; O -0.99 -2.51 1.44; Si -0.71 -1.50 2.67; C -3.15 0.60 0.06; Si -2.69 0.43 -1.71; H 1.57 -0.88 -2.67; Si 0.01 0.82 -3.20; H 1.79 1.96 -1.98; Si -2.53 2.21 0.69; H 3.23 -1.32 0.50"}}}, "+2": {"mean_from_its_crystal_eV": {"r²SCAN": 7.74, "r²SCAN+rVV10": 7.58, "PBEsol": 8.05}, "mean_from_the_free_atom_eV": {"r²SCAN": -0.19, "r²SCAN+rVV10": -0.77, "PBEsol": -1.1, "HSE06": -0.3, "DD-PBE0": -0.5}, "r²SCAN_lowest_sites": {"cell 1": {"from_its_crystal_eV": 7.7, "charge_correction_in_that_eV": 1.76, "film's_bonds_changed": "none", "neighbours_Å": "O 2.16, O 2.19, O 2.22, O 2.23", "guest's_Bader_charge_e": 1.47, "cell's_moment_μB": 4.0, "guest's_Hirshfeld_moment_μB": 3.43, "highest_filled_level": {"over_the_film's_valence_edge_eV": -0.69, "share_on_the_guest": 0.74}, "lowest_empty_level": {"over_the_film's_valence_edge_eV": 2.12, "share_on_the_guest": 0.69}, "atoms_within_3.6_Å_of_the_guest_xyz": "O -0.50 2.06 0.43; O -2.02 0.18 0.82; O -0.02 -2.19 -0.33; O 2.05 0.43 -0.76; Si -2.18 1.85 0.45; Si 1.32 -2.54 -1.26; Si -2.06 -0.60 2.35; Si 0.77 3.17 0.38; O 1.27 -1.62 -2.57; O 2.56 -2.09 -0.34; H -0.19 -2.09 2.61; C -1.20 -2.23 2.20; Si 3.29 -0.64 -0.28; O 1.28 2.96 -1.14; Si 2.32 1.84 -1.74; Si -0.87 -3.30 0.72; O -2.79 1.92 -1.03; O -1.28 0.48 3.28; O 1.93 2.71 1.37"}, "cell 2": {"from_its_crystal_eV": 8.06, "charge_correction_in_that_eV": 1.76, "film's_bonds_changed": {"broken": {"C–H": 1}}, "neighbours_Å": "H 1.69, O 2.01, C 2.02, O 2.12, O 2.20", "guest's_Bader_charge_e": 1.93, "cell's_moment_μB": 2.0, "guest's_Hirshfeld_moment_μB": 1.65, "highest_filled_level": {"over_the_film's_valence_edge_eV": -1.02, "share_on_the_guest": 0.55}, "lowest_empty_level": {"over_the_film's_valence_edge_eV": 0.81, "share_on_the_guest": 0.52}, "atoms_within_3.6_Å_of_the_guest_xyz": "H -0.70 -0.90 1.25; O -0.79 1.55 -1.01; C 1.57 -0.79 -0.98; O 0.62 1.77 0.98; O -0.90 -1.32 -1.51; H 2.08 0.08 -1.44; Si -0.21 2.86 -0.04; Si 0.60 -1.81 -2.19; Si -2.58 -1.24 -1.60; Si 2.94 -1.70 -0.11; O -2.86 0.34 -1.90; Si -1.98 1.61 -2.33; Si 2.08 2.04 1.97"}, "cell 3": {"from_its_crystal_eV": 7.45, "charge_correction_in_that_eV": 1.66, "film's_bonds_changed": {"broken": {"C–H": 1}}, "neighbours_Å": "H 1.65, O 2.13, C 2.19, O 2.21, O 2.28, O 2.34, O 2.40", "guest's_Bader_charge_e": 1.92, "cell's_moment_μB": 2.0, "guest's_Hirshfeld_moment_μB": 1.66, "highest_filled_level": {"over_the_film's_valence_edge_eV": -0.55, "share_on_the_guest": 0.64}, "lowest_empty_level": {"over_the_film's_valence_edge_eV": 1.82, "share_on_the_guest": 0.66}, "atoms_within_3.6_Å_of_the_guest_xyz": "H -0.80 1.44 -0.05; O -0.23 0.40 -2.08; C -1.18 0.38 1.80; O 1.18 -0.79 1.70; O 1.48 1.57 -0.75; O -1.16 -2.02 -0.26; O 1.20 -1.85 -0.94; H -1.14 1.44 2.07; Si -0.11 -0.65 2.84; Si 1.29 1.12 -2.39; Si 0.13 -3.03 -0.56; Si -1.82 0.55 -2.66; O -2.73 1.14 -1.47; O 3.30 -0.82 0.11; Si 2.80 -1.49 -1.30; Si 2.86 -0.97 1.66; Si -3.00 -0.09 1.85; Si 1.97 2.97 0.06; O -3.40 -1.01 0.52"}}}, "+3": {"mean_from_its_crystal_eV": {"r²SCAN": 11.11, "r²SCAN+rVV10": 10.84, "PBEsol": 11.18}, "mean_from_the_free_atom_eV": {"r²SCAN": 3.19, "r²SCAN+rVV10": 2.49, "PBEsol": 2.04, "HSE06": 2.82, "DD-PBE0": 2.41}, "r²SCAN_lowest_sites": {"cell 1": {"from_its_crystal_eV": 10.84, "charge_correction_in_that_eV": 3.77, "film's_bonds_changed": "none", "neighbours_Å": "O 2.19, O 2.19, O 2.22, O 2.23, H 2.25, O 2.28", "guest's_Bader_charge_e": 1.96, "cell's_moment_μB": 3.0, "guest's_Hirshfeld_moment_μB": 2.51, "highest_filled_level": {"over_the_film's_valence_edge_eV": -2.44, "share_on_the_guest": 0.38}, "lowest_empty_level": {"over_the_film's_valence_edge_eV": 0.07, "share_on_the_guest": 0.68}, "atoms_within_3.6_Å_of_the_guest_xyz": "O -0.65 -0.91 -1.88; O 0.43 -1.92 0.96; O 1.69 1.43 0.01; O -1.80 -1.04 0.82; H -1.37 1.63 -0.74; O 0.57 0.80 2.06; C -0.73 1.80 -1.64; H 0.08 2.48 -1.40; Si -0.39 0.44 -2.87; Si -0.95 -1.98 1.95; Si 1.46 2.13 1.54; O -2.52 1.37 1.27; Si -3.20 -0.07 0.95; O 0.79 -2.94 -1.47; Si 1.09 -3.28 0.07; O -0.72 -1.06 3.24; O 1.12 0.21 -3.32; Si -0.43 -2.54 -2.44; Si -0.19 0.45 3.56"}, "cell 2": {"from_its_crystal_eV": 11.9, "charge_correction_in_that_eV": 3.8, "film's_bonds_changed": "none", "neighbours_Å": "O 2.12, O 2.16, O 2.18, C 2.33, H 2.39, O 2.40", "guest's_Bader_charge_e": 1.87, "cell's_moment_μB": 3.0, "guest's_Hirshfeld_moment_μB": 2.43, "highest_filled_level": {"over_the_film's_valence_edge_eV": -2.44, "share_on_the_guest": 0.56}, "lowest_empty_level": {"over_the_film's_valence_edge_eV": -0.2, "share_on_the_guest": 0.64}, "atoms_within_3.6_Å_of_the_guest_xyz": "O 1.72 -0.28 1.22; O 0.83 1.49 -1.32; O -0.79 -1.22 1.62; C 0.86 -2.11 -0.49; H -1.35 1.72 0.97; O -1.43 -0.70 -1.79; C -0.37 2.20 1.11; H 0.19 1.76 1.94; Si -0.66 -2.59 0.68; Si 2.50 -1.21 0.02; H 0.66 -2.22 -1.56; Si 0.67 2.86 -0.29; O 3.12 -0.16 -1.00; O -2.02 -2.66 -0.17; H 1.32 -3.08 -0.22; O 0.50 -0.12 -3.34; Si -2.73 -1.70 -1.31; Si 1.24 1.30 -3.03; Si 1.97 -0.21 2.93; Si -1.12 -0.76 3.30; Si -1.12 -0.26 -3.40"}, "cell 3": {"from_its_crystal_eV": 10.6, "charge_correction_in_that_eV": 3.79, "film's_bonds_changed": "none", "neighbours_Å": "H 2.02, O 2.11, O 2.14, O 2.15, O 2.23, O 2.25", "guest's_Bader_charge_e": 1.99, "cell's_moment_μB": 3.0, "guest's_Hirshfeld_moment_μB": 2.39, "highest_filled_level": {"over_the_film's_valence_edge_eV": -2.19, "share_on_the_guest": 0.64}, "lowest_empty_level": {"over_the_film's_valence_edge_eV": 0.01, "share_on_the_guest": 0.63}, "atoms_within_3.6_Å_of_the_guest_xyz": "H -1.38 1.21 0.84; O -0.37 0.59 -1.99; O 1.06 -1.63 -0.89; O 1.06 -0.57 1.78; O -1.25 -1.83 -0.17; O 1.27 1.75 -0.63; C -1.37 0.81 1.91; Si -0.24 -0.39 2.85; Si 1.14 1.35 -2.30; Si 0.01 -2.88 -0.50; O 3.16 -0.62 0.19; Si 2.71 -1.27 -1.24; H -1.25 1.78 2.42; Si -1.97 0.83 -2.55; Si 2.77 -0.76 1.76; O -2.74 1.48 -1.29; C 2.46 0.05 -2.52; O -3.43 -0.71 0.64; O -0.97 -1.79 2.94"}}}}, "doubts": ["Some of these results are doubtful; see the notes after them."], "notes_on_the_results": {"doubts": ["No lower charge than the stablest was tried.", "At charge 0, the cells' sites rank quite differently in DD-PBE0 than in r²SCAN, so the mean there is probably too high, and its levels unsure.", "At charge +1, the cells' sites rank quite differently in DD-PBE0 than in r²SCAN, so the mean there is probably too high, and its levels unsure.", "At charge +2, the cells' sites rank quite differently in DD-PBE0 than in r²SCAN, so the mean there is probably too high, and its levels unsure."]}, "run_times": ["the guest's starting places, by geometry alone, 3 runs: 13 s each on 4 vCPUs (AMD EPYC).", "relaxations with a learned potential, and not DFT, 24 runs (129 atoms): 5 to 27 s each on one shared H100.", "relaxations at each charge, in r²SCAN at the searches' cutoff, in our DFT code, 3 runs (129 atoms): 203 to 294 s each on one H100.", "single points in r²SCAN, then r²SCAN+rVV10, then PBEsol, with the search for lower states, in our DFT code, 15 runs (128 to 129 atoms): 62 to 399 s each on 8 vCPUs (AMD EPYC, AMD EPYC 9755, Intel Xeon 6975P-C).", "single points in HSE06, then DD-PBE0, with the search for lower states, in our DFT code, 3 runs (128 atoms): 14 to 16 s each on one H200.", "relaxations at each charge, in r²SCAN at the searches' cutoff, in our DFT code, 3 runs (129 atoms): 1,041 to 1,774 s each on 4 vCPUs (AMD EPYC 9755).", "single points in HSE06, then DD-PBE0, with the search for lower states, in our DFT code, 12 runs (129 atoms): 26 to 61 s each on one H100.", "relaxations of the film with the guest taken out, in r²SCAN at the searches' cutoff, in our DFT code, 3 runs (128 atoms): 356 to 442 s each on 4 vCPUs (AMD EPYC 9755).", "single points in r²SCAN, with the search for lower states, in our DFT code, 2 runs (128 atoms): 45 to 68 s each on 8 vCPUs (AMD EPYC 9755, Intel Xeon 6975P-C).", "the free atom in r²SCAN, in our DFT code (1 atoms): 44 s on 8 vCPUs (AMD EPYC).", "the free atom in r²SCAN+rVV10, in our DFT code (1 atoms): 45 s on 8 vCPUs (AMD EPYC).", "the free atom in PBEsol, in our DFT code (1 atoms): 18 s on 8 vCPUs (AMD EPYC).", "the free atom in HSE06, in our DFT code (1 atoms): 46 s on 8 vCPUs (AMD EPYC).", "the free atom in DD-PBE0, in our DFT code (1 atoms): 285 s on 8 vCPUs (Intel Xeon).", "the guest's own crystal, relaxed in r²SCAN, in our DFT code (1 atoms): 10 s on 8 vCPUs (AMD EPYC).", "the guest's own crystal, relaxed in r²SCAN+rVV10, in our DFT code (1 atoms): 9 s on 8 vCPUs (AMD EPYC).", "the guest's own crystal, relaxed in PBEsol, in our DFT code (1 atoms): 8 s on 8 vCPUs (AMD EPYC)."]}